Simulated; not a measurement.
{"formula": "CuIrTe4", "space_group": "C2/m", "property": "orbital make-up of the electronic states", "method": {"name": "r²SCAN+rVV10, with Löwdin's projections of the states", "program": "our DFT code", "known_error": "In our tests on 61 crystals, our DFT code and VASP agreed within 0.05 eV on a centre and 1 point on a share nine times in ten, but another choice of orbitals often changes a share by 10 to 60% of itself, and typically moves a centre by 0.1 eV, or by 0.3 for an early metal's d and 0.7 for a metal's p."}, "notes": ["Our DFT code projects the states on free atoms' orbitals, made orthogonal by Löwdin's method, and our own script averages over energy, so counts and shares are approximate.", "A shell's centre is the mean energy of the middle 80% of its filled states, over all its element's atoms, and its marks are the means around their 10% and 90% points. Its count includes its share of the bonds, so a formally empty shell has one too.", "Energies are from the Fermi level, and states are counted down to −12 eV, or −17 for Te 5s and Te 5p. A shell may have gaps between its marks, so its centre is a mean and needn't be a level. Weight in a distant band can pull a mark far out, and the centre too.", "Densities of states are of both spins, and are converged to about 5%, except beside narrow peaks and in dips. Those at the Fermi level are averaged over about 0.1 eV, so beside a steep edge they take in its tail.", "The rest of the states lies in shells that aren't named, such as most elements' outer s, or in no orbital, as between the atoms. Most metals' empty p shells aren't projected on, so their neighbours' counts and shares take in part of that weight.", "These states are calculated without spin–orbit coupling, which would split Ir 5d and Te 5p."], "structure": {"cell": {"a": 12.417, "b": 3.988, "c": 6.997, "beta": 122.8}, "sites": [["Cu", "2a", 0, 0, 0], ["Ir", "2d", 0, 0.5, 0.5], ["Te", "4i", 0.1192, 0, 0.4343], ["Te", "4i", 0.3576, 0, 0.055]], "relaxed_in": "r²SCAN+rVV10", "starting_structure": "a calculated one from the Alexandria database"}, "values": {"filled_shells": {"Cu 3d": {"electrons_per_atom": 9.7, "centre_eV": -3.21, "lower_mark_eV": -4.3, "upper_mark_eV": -2.3}, "Ir 5d": {"electrons_per_atom": 8.1, "centre_eV": -2.97, "lower_mark_eV": -5.3, "upper_mark_eV": -1.1}, "Te 5s": {"electrons_per_atom": 1.9, "centre_eV": -11.72, "lower_mark_eV": -13.2, "upper_mark_eV": -6.9}, "Te 5p": {"electrons_per_atom": 4.1, "centre_eV": -3.56, "lower_mark_eV": -6.2, "upper_mark_eV": -0.9}}, "states_at_the_fermi_level_per_eV_per_atom": 0.38, "mean_states_per_eV_per_atom_in_ranges_from_the_fermi_level": {"−1.5 to 0 eV": 0.62, "−0.3 to 0 eV": 0.34, "0 to 0.3 eV": 0.39, "0 to 1.5 eV": 0.41}, "shares_at_the_fermi_level_percent": {"Te 5p": 73, "Ir 5d": 12, "Cu 3d": 6, "Te 5s": 3, "the rest": 6}, "states_at_the_fermi_level_per_eV_per_atom_of_its_element": {"Cu 3d": 0.13, "Ir 5d": 0.26, "Te 5s": 0.019, "Te 5p": 0.42}}, "ground_state": {"method": "r²SCAN+rVV10", "program": "our DFT code", "energy_above_hull_meV_per_atom": 42, "magnetic_order": "none"}, "notes_on_the_results": {"notes": ["Within 1.5 eV of the Fermi level the density of states, per eV and atom and averaged over about 0.1 eV, is highest (0.89) at −1.20 eV. Within 1.5 eV of the Fermi level it is lowest (0.29) at the upper end of that range."]}, "run_times": {"this_property": ["Our DFT code, r²SCAN+rVV10 single point with density of states (6 atoms, 10×10×10 k-mesh, 19×19×19 k-mesh for the density of states): 72 s on 16 vCPUs (AMD EPYC)."]}}